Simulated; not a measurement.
{"formula": "K3Pt2S4", "space_group": "Cmcm", "property": "electric field gradients and quadrupole couplings", "method": {"name": "r²SCAN+rVV10", "program": "dft", "known_error": "In our tests on 74 crystals, none a known magnet or with a U, 83 quadrupole couplings lay typically 10% from the measured ones, but small ones can be far off, and in four salts with nearly degenerate d orbitals Fe's Mössbauer splittings were mostly 1.6 to 3 times too large."}, "notes": ["The gradients are for atoms at rest. Vzz is the tensor's principal value of largest size. A coupling is the size of eQVzz/h, for the isotope's tabulated quadrupole moment Q (Stone, IAEA, INDC(NDS)-0833, 2021). A site's number counts its element's sites in the structure's order.", "Spin–orbit coupling is left out, which can move the gradients at and beside Pt. In our tests it moved some heavy elements' by next to nothing, and Bi's in Bi₂Se₃ by over half.", "The gradients are those of the magnetic state, whose order, uneven filling of the orbitals or slight distortion can give a site a gradient or an asymmetry that the structure's symmetry forbids. Where it makes a site's atoms differ, the largest is given. An NQR line leaves out the hyperfine field of that order, which would split it."], "caution": "Some of these results are doubtful; see the notes after them.", "structure": {"cell": {"a": 7.125, "b": 9.925, "c": 13.368}, "sites": [["K", "4c", 0, 0.2451, 0.25], ["K", "8f", 0, 0.3377, 0.5625], ["Pt", "4a", 0, 0, 0], ["Pt", "4c", 0, 0.9156, 0.25], ["S", "16h", 0.216, 0.0697, 0.6201]], "relaxed_in": "r²SCAN+rVV10", "starting_structure": "a calculated one from the Open Quantum Materials Database"}, "values": {"sites": {"K1": {"Vzz_1e21_V_per_m2": -0.94, "asymmetry": 0.05, "Vzz_axis": "along b (towards a neighbouring Pt)", "isotope": "39K", "quadrupole_coupling_size_MHz": 1.37, "highest_NQR_line_MHz": 0.683}, "K2": {"Vzz_1e21_V_per_m2": 1.51, "asymmetry": 0.8, "Vzz_axis": "at 80° to its shortest bond (to S)", "isotope": "39K", "quadrupole_coupling_size_MHz": 2.21, "highest_NQR_line_MHz": 1.22}, "Pt1": {"Vzz_1e21_V_per_m2": null}, "Pt2": {"Vzz_1e21_V_per_m2": null}, "S": {"Vzz_1e21_V_per_m2": -6.71, "asymmetry": 0.72, "isotope": "33S", "quadrupole_coupling_size_MHz": 11.3, "highest_NQR_line_MHz": 6.11}}}, "ground_state": {"method": "r²SCAN+rVV10", "program": "dft", "energy_above_hull_meV_per_atom": 48, "magnetic_order": "ferromagnetic", "kind_of_order_is_decided_in_this_method": false}, "notes_on_the_results": {"notes": ["In 10²¹ V/m², Vzz comes out as +24.9 (asymmetry 0.44) at Pt1 and +25.2 (asymmetry 0.47) at Pt2. That isn't given as a value, since it's what is left of large parts that cancel, on which our codes have disagreed.", "At S, a coarser mesh of k-points may change the gradient by up to a quarter, or by 0.04 × 10²¹ V/m² where it is small.", "Where the asymmetry is near 1, Vzz's sign and axis say little.", "The remaining notes are on the crystal's structure and ground state.", "The magnetic order is undecided, since the lowest states are too close to rank with confidence. DFT often gives a metal weak moments that the real one lacks, so this one's may not be real."]}, "run_times": {"this_property": ["r²SCAN+rVV10 single point with electric field gradients, 2 runs (18 atoms, spin-polarised): 65 s (192 k-points) and 1.7 min (480 k-points) on 16 vCPUs (Intel Xeon)."]}}